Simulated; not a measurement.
{"formula": "Rb2SrMnBr6", "space_group": "Fm-3m", "property": "band gap", "method": {"name": "HSE06, without phonons or spin–orbit coupling", "program": "dft"}, "notes": ["Whether the gap is direct is judged in the zone of the magnetic cell, which is twice as large as the crystal's primitive cell and folds its bands.", "Excitations within a partly filled d shell can absorb light far below this gap.", "The remaining notes are on the crystal's structure and ground state.", "r²SCAN+U+rVV10 can choose the wrong magnetic order, or give one to a crystal that really has none."], "structure": {"cell": {"a": 11.193}, "sites": [["Rb", "8c", 0.25, 0.25, 0.25], ["Sr", "4a", 0, 0, 0], ["Mn", "4b", 0.5, 0.5, 0.5], ["Br", "24e", 0.2627, 0, 0]], "relaxed_in": "r²SCAN+U+rVV10 (U = 1.7 eV on Mn)", "starting_structure": "a calculated one from the Alexandria database"}, "values": {"band_gap_eV": 4.92, "gap_type": "indirect, but nearly direct", "least_direct_gap_eV": 4.94, "sizes_of_the_largest_moments_within_atomic_spheres_μB": {"Mn": 4.54}}, "ground_state": {"method": "r²SCAN+U+rVV10", "program": "dft", "energy_above_hull_meV_per_atom": 59, "band_gap_eV": 4.37, "magnetic_order": "antiferromagnetic"}, "notes_on_the_results": {"notes": ["The remaining notes are on the crystal's structure and ground state.", "The spins lie 7.9 Å or more apart and hardly couple, so they would be paramagnetic at all but the lowest temperatures."], "on_the_method": {"known_error": "We have no test on such salts of divalent manganese, and in our tests on ten ionic halides without moments, to which it gave 4 to 6 eV, HSE06 was 1.1 to 2.6 eV narrower than the measured band gap."}}, "run_times": {"this_property": ["HSE06 single point with band energies (20 atoms, 16 k-points, bands at 2 k-points, spin-polarised): 56 s on 16 vCPUs (Intel Xeon)."]}}